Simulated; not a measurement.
{"formula": "Sc4Si2N", "space_group": "I4/mmm", "property": "magnetic ground state among collinear orders", "method": {"name": "r²SCAN", "program": "dft", "known_error": "On metals with no moment on V to Ni or in an f shell in our tests, it told rightly whether a magnet has a net moment or is an antiferromagnet in 4 of 7, gave moments to 7 of 18 that have no magnetic order, and made weak magnets' moments several times too large. Its competing phases and elements may have used one too. Put on one zero, their energies agreed within 0.13 meV per atom in nine of ten, but about one magnetic run in fifty ended in another state."}, "notes": ["The moments are spins alone, and a site's is that within a sphere whose radius is about 0.4 of its atom's shortest bond.", "A label such as Sc1 counts that element's sites, in the structure's order.", "The polarisation is averaged over about 0.1 eV."], "caution": "Some of these results are doubtful; see the notes after them.", "values": {"magnetic_order": "ferromagnetic", "kind_of_order_is_decided_in_this_method": false, "net_moment_μB_per_formula_unit": 0.68, "magnetisation_T": 0.062, "site_moments_μB": {"Sc1": 0.05, "Sc2": 0.12}, "spin_polarisation_at_fermi_level_percent": 49, "list_of_orders": [{"order": "parallel spins", "energy_meV_per_magnetic_atom": -6.1}, {"order": "no moments", "energy_meV_per_magnetic_atom": 0}]}, "structure": {"cell": {"a": 4.218, "c": 14.206}, "sites": [["Sc", "4c", 0, 0.5, 0], ["Sc", "4e", 0, 0, 0.1651], ["Si", "4e", 0, 0, 0.3604], ["N", "2a", 0, 0, 0]], "relaxed_in": "r²SCAN", "starting_structure": "a calculated one from the Alexandria database"}, "ground_state": {"method": "r²SCAN", "program": "dft", "energy_above_hull_meV_per_atom": 94}, "notes_on_the_results": {"notes": ["By their coarse meshes of k-points, the list's energies can be several meV off.", "The magnetic order is undecided, since the lowest states are too close to rank with confidence. One of them has no moments, and the values are for another. The pairs that N bridges at over 140° are Sc–N–Sc at 4.69 Å (180°). DFT often gives a metal weak moments that the real one lacks, so this one's may not be real.", "This is the lowest state found from eight collinear starts. The list's distances and energies, per magnetic atom, are from rougher runs with fewer k-points, on the structure relaxed from parallel spins. With the two compared states relaxed and with the full k-points, the best other state lies 3.5 meV per magnetic atom higher. The atoms that count as magnetic here are half of the Sc."]}}